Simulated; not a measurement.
{"formula": "Ac2Pd2Au", "space_group": "Cmmm", "property": "orbital make-up of the electronic states", "method": {"name": "r²SCAN, with Löwdin's projections of the states", "program": "our DFT code", "known_error": "In our tests on 61 crystals, our DFT code and VASP agreed within 0.05 eV on a centre and 1 point on a share nine times in ten, but another choice of orbitals often changes a share by 10 to 60% of itself, and typically moves a centre by 0.1 eV, or by 0.3 for an early metal's d and 0.7 for a metal's p."}, "notes": ["Our DFT code projects the states on free atoms' orbitals, made orthogonal by Löwdin's method, and our own script averages over energy, so counts and shares are approximate.", "A shell's centre is the mean energy of the middle 80% of its filled states, over all its element's atoms, and its marks are the means around their 10% and 90% points. Its count includes its share of the bonds, so a formally empty shell has one too.", "Energies are from the Fermi level, and states are counted down to −12 eV, or −17 for Ac 6d. A shell may have gaps between its marks, so its centre is a mean and needn't be a level. Weight in a distant band can pull a mark far out, and the centre too.", "Densities of states are of both spins, and are converged to about 5%, except beside narrow peaks and in dips. Those at the Fermi level are averaged over about 0.1 eV, so beside a steep edge they take in its tail.", "The rest of the states lies in shells that aren't named, such as most elements' outer s, or in no orbital, as between the atoms. Most metals' empty p shells aren't projected on, so their neighbours' counts and shares take in part of that weight.", "The d shell of Ac is wide enough to take in part of the neighbours' states, so its weight in the filled states and at the Fermi level can be too high.", "The f shell of Ac is empty in the free atom, so its count is mixed in from other states, and its weight in the filled states and at the Fermi level depends much on the projection.", "These states are calculated without spin–orbit coupling, which would split Au 5d."], "values": {"filled_shells": {"Ac 6d": {"electrons_per_atom": 2.1, "centre_eV": -2.63, "lower_mark_eV": -5.6, "upper_mark_eV": -0.3}, "Ac 5f": {"electrons_per_atom": 0.4, "centre_eV": -2.73, "lower_mark_eV": -4.7, "upper_mark_eV": -0.3}, "Pd 4d": {"electrons_per_atom": 9.2, "centre_eV": -3.24, "lower_mark_eV": -4.3, "upper_mark_eV": -2.1}, "Au 5d": {"electrons_per_atom": 9.6, "centre_eV": -4.6, "lower_mark_eV": -5.1, "upper_mark_eV": -3.5}}, "states_at_the_fermi_level_per_eV_per_atom": 0.6, "mean_states_per_eV_per_atom_in_ranges_from_the_fermi_level": {"−1.5 to 0 eV": 0.42, "−0.3 to 0 eV": 0.51, "0 to 0.3 eV": 0.59, "0 to 1.5 eV": 0.74}, "shares_at_the_fermi_level_percent": {"Ac 6d": 54, "Pd 4d": 10, "Ac 5f": 9, "Au 5d": 2, "the rest": 25}, "states_at_the_fermi_level_per_eV_per_atom_of_its_element": {"Ac 6d": 0.8, "Ac 5f": 0.14, "Pd 4d": 0.14, "Au 5d": 0.071}}, "structure": {"cell": {"a": 4.252, "b": 15.07, "c": 4.06}, "sites": [["Ac", "4i", 0, 0.1278, 0], ["Pd", "4j", 0, 0.3104, 0.5], ["Au", "2c", 0.5, 0, 0.5]], "relaxed_in": "r²SCAN", "starting_structure": "a calculated one from the Alexandria database"}, "ground_state": {"method": "r²SCAN", "program": "our DFT code", "energy_above_hull_meV_per_atom": 2, "magnetic_order": "none"}, "notes_on_the_results": {"notes": ["Within 1.5 eV of the Fermi level the density of states, per eV and atom and averaged over about 0.1 eV, is highest (1.06) at +1.30 eV. Within 1.5 eV of the Fermi level it is lowest (0.22) at −1.35 eV."]}, "run_times": {"this_property": ["Our DFT code, r²SCAN single point with density of states (5 atoms, 9×9×9 k-mesh, 16×16×16 k-mesh for the density of states): 2.2 min on 16 vCPUs (Intel Xeon)."]}}